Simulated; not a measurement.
{"formula": "Cu2GaAlSe4", "space_group": "I-42m", "property": "point defect", "of": {"defect": "Mg on Cu's site"}, "method": {"name": "HSE06 supercell at one k-point, with the atoms held where r²SCAN left them after a search in PBEsol, and corrected for its size", "program": "VASP 6.6.1, with our DFT code for the band gap and the permittivities, and pydefect 0.10.1 for the correction"}, "notes": ["Charges from +1 to −1 were calculated, in a supercell of 48 atoms whose images lie 10.4 Å apart. There, at one mean-value k-point, away from Γ, VASP relaxed eleven defect structures with PBEsol, and then, with r²SCAN, the best at each charge that the defect held. A relaxation stops, often at its first step in the second functional, once it is predicted to gain under 4 meV more in the first or 8 meV in the second, and that gain is counted. One that runs out of steps may have up to 50 meV left. The size correction (after Kumagai and Oba) uses a static permittivity of 9.9 to 10.7 by axis.", "Only the nearest neighbours are listed, so longer bonds may be left out.", "A shallow level's depth isn't the hybrid's own, since the model takes its mass and permittivity from the study in r²SCAN.", "The remaining notes are on the crystal's structure and ground state.", "r²SCAN puts Cu's and Ag's filled d levels too high, so such a compound's gap is typically 0.6 to 1.1 eV too narrow, and can close."], "values": {"host_band_gap_eV": 1.37, "stable_charges": [1, 0], "transition_levels": [{"charges": "+1/0", "above_valence_band_eV": 1.35, "below_conduction_band_eV": 0.02, "kind": "shallow donor"}]}, "structure": {"cell": {"a": 5.542, "c": 11.294}, "sites": [["Cu", "4d", 0, 0.5, 0.25], ["Ga", "2a", 0, 0, 0], ["Al", "2b", 0, 0, 0.5], ["Se", "8i", 0.2481, 0.2481, 0.3728]], "relaxed_in": "r²SCAN", "starting_structure": "a calculated one from the Alexandria database"}, "ground_state": {"method": "r²SCAN", "program": "our DFT code", "energy_above_hull_meV_per_atom": 13, "magnetic_order": "none"}, "notes_on_the_results": {"notes": ["VASP then ran HSE06 on two of the defect's structures and on the perfect cell, with the atoms held. Those are the states that were stable in r²SCAN or might become so, and the hybrid hasn't tested any other charge. The valence-band top is the perfect cell's highest level, moved by r²SCAN's step from its k-point to the true top, and the gap of 1.4 eV is HSE06's by our DFT code.", "As the Fermi level rises through the gap, the defect's charge goes from +1 to 0. (+1/0) is shallow: no deeper state of its electron was found, and a hydrogen-like model with a calculated band mass of 0.14 free-electron masses binds it by roughly 0.018 eV. No negative state was found to be stable in the gap.", "Counting from the valence-band top, the study from r²SCAN's energies, in the same gap, has (+1/0) shallow, about 0.018 eV from the conduction-band bottom by a hydrogen-like model.", "At a charge of +1, it has 4 Se at 2.51 Å, where Cu had 4 Se at 2.40 Å.", "At a charge of −1 the extra electrons spread widely from each of the search's usual starting structures that settled in PBEsol, whose conduction band lies too low. So four distorted starting structures were relaxed again at a k-point where that band lies 0.27 eV higher. The lowest structure that kept those electrons localised was relaxed in r²SCAN at the usual k-point, and kept them there too.", "The remaining notes are on the crystal's structure and ground state.", "Another structure of this formula, one from the Materials Project in space group I-4, lies 12 meV per atom below the crystal."], "on_the_method": {"known_error": "Twenty donors' levels were 0.13 eV from measured ones on average, but the eight deeper than 0.1 eV were 0.3 off and the worst 1.2."}}, "run_times": {"this_property": ["Our DFT code, r²SCAN single point (8 atoms, 75 k-points): 7 s on 4 vCPUs (AMD EPYC).", "Our DFT code, HSE06 single point with band energies (8 atoms, 5×5×5 k-mesh, bands at 1 k-point): 75 s on 16 vCPUs (AMD EPYC).", "Our DFT code, r²SCAN single point with band energies (8 atoms, 147 k-points, bands at 4 k-points): 8 s on 4 vCPUs (AMD EPYC).", "Our DFT code, r²SCAN DFPT Γ-point phonons, permittivity and Born charges with their ground state (8 atoms, 245 k-points, further k-points of its own for the field's response): 2.5 min on 16 vCPUs (Intel Xeon).", "pydefect, finite-size charge corrections, 19 runs: 2 to 3 s each on 4 vCPUs, summing to 44 s.", "Its runs, timed or not, include those on the perfect crystal, and the semilocal search for the defect's structures."]}}